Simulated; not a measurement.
{"formula": "Pd5HgSe", "space_group": "P4/mmm", "property": "relaxed structure and formation energy", "method": {"name": "r²SCAN", "program": "dft", "known_error": "On alloys and other crystals with few anions or none in our tests, it missed measured formation enthalpies by 0.05 eV per atom and volumes by 1.5% on average. Its competing phases and elements may have used one too. Put on one zero, their energies agreed within 0.13 meV per atom in nine of ten, but about one magnetic run in fifty ended in another state."}, "notes": ["A learned potential took the relaxation's first steps, and DFT finished it. No distortion of lower symmetry was looked for, except any that an order of spins or orbitals brings, so the crystal may be unstable against one.", "The values with spin–orbit coupling rest on a further run, with no atom moved. All the others leave it out.", "The hull is built from a list of measured and predicted phases of these elements, in the same method. Most of those were relaxed by a learned potential and then loosely by DFT, which in a few left the potential's cell as it was.", "In our tests the cohesive energies of 22 transition metals missed by 0.4 eV per atom on average, and a compound carries its elements' errors in proportion.", "The states at the Fermi level are averaged over about 0.1 eV.", "A label such as Pd1 counts that element's sites, in the structure's order.", "Our list of phases has no other structure of this formula, so none was compared."], "structure": {"cell": {"a": 4.041, "c": 7.104}, "sites": [["Pd", "1a", 0, 0, 0], ["Pd", "4i", 0, 0.5, 0.2859], ["Hg", "1c", 0.5, 0.5, 0], ["Se", "1b", 0, 0, 0.5]], "relaxed_in": "r²SCAN", "before_relaxation": {"source": "a calculated one from the Materials Project", "space_group": "P4/mmm", "cell": {"a": 4.046, "c": 7.126}, "sites": [["Pd", "1a", 0, 0, 0], ["Pd", "4i", 0, 0.5, 0.2866], ["Hg", "1c", 0.5, 0.5, 0], ["Se", "1b", 0, 0, 0.5]]}}, "values": {"formation_energy_eV_per_atom": -0.235, "energy_above_hull_meV_per_atom": 0, "cohesive_energy_eV_per_atom": 3.59, "band_gap_eV": 0.0, "states_at_fermi_level_per_eV_per_atom": 0.33, "unenhanced_sommerfeld_coefficient_mJ_per_K2_per_mol_of_atoms": 0.77, "density_g_per_cm3": 11.62, "volume_Å3_per_atom": 16.57, "magnetic_order": "none", "formation_energy_with_spin_orbit_eV_per_atom": -0.241, "band_gap_with_spin_orbit_eV": 0.0, "states_at_fermi_level_with_spin_orbit_per_eV_per_atom": 0.33, "dimensions_of_bonding": 3, "is_polar": false, "nearest_neighbours_Å": {"Pd–Se": 2.53, "Pd–Hg": 2.86}, "neighbours": {"Pd1": "4 Hg at 2.86 Å and 8 Pd at 2.86 Å [cuboctahedron]", "Pd2": "2 Se at 2.53 Å (106° apart), 7 Pd (6 at 2.86 and 1 at 3.04 Å) and 2 Hg at 2.86 Å", "Hg": "12 Pd at 2.86 Å [cuboctahedron]", "Se": "8 Pd at 2.53 Å [SePd₈ cube]"}, "lowest_mixture_of_other_formulas": [{"formula": "Pd3Hg", "space_group": "I4/mmm", "share_of_atoms": 0.571, "formation_energy_eV_per_atom": -0.172, "structure_is_from": "the Materials Project"}, {"formula": "Pd7Se4", "space_group": "P2_12_12", "share_of_atoms": 0.349, "formation_energy_eV_per_atom": -0.302, "structure_is_from": "the Materials Project"}, {"formula": "Pd4Se", "space_group": "P-42_1c", "share_of_atoms": 0.079, "formation_energy_eV_per_atom": -0.174, "structure_is_from": "the Materials Project"}], "energy_above_that_mixture_meV_per_atom": -18}, "notes_on_the_results": {"notes": ["The formation energy is relative to fcc Pd (ferromagnetic in r²SCAN, unlike the real metal; the moments lower it by about 10 meV per atom), solid Hg and trigonal Se.", "The relaxed crystal is itself among the listed phases, one from the Materials Project, and the Materials Project or the COD lists a sample in its space group.", "No lower state came from starting with parallel spins."]}, "run_times": {"relaxation_and_ground_state": ["r²SCAN single point, 5 runs (7 atoms): from 8 s (72 k-points, spin-polarised) to 13 s (720 k-points) on 4 vCPUs (AMD EPYC), summing to 53 s.", "r²SCAN relaxation (7 atoms, 384 k-points, 4 steps): 16 s on 4 vCPUs (AMD EPYC).", "r²SCAN single point with band energies (7 atoms, 384 k-points, bands at 175 k-points): 21 s on 4 vCPUs (AMD EPYC).", "r²SCAN single point with density of states (7 atoms, 144 k-points, 1,152-point k-mesh for the density of states): 15 s on 4 vCPUs (AMD EPYC).", "r²SCAN+SOC single point with density of states (7 atoms, 144 k-points, 1,152-point k-mesh for the density of states): 22 s on 16 vCPUs (AMD EPYC).", "Together these used 13 vCPU-minutes."]}}